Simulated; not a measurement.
{"formula": "Zr2Au", "space_group": "I4/mmm", "property": "Bader charges", "method": {"name": "r²SCAN, with Bader's analysis of the density", "program": "our DFT code", "known_error": "In our tests on over 100 crystals, our DFT code's and VASP's mean charges of an element differed by 0.01 e in the median, and by about 0.3 e at most, in perchlorates, where our DFT code's match a calculation with all the electrons."}, "notes": ["A Bader charge is not an oxidation state: in a salt it's usually smaller, and in an alloy it also counts how the atoms share the space.", "Our own script averages the atoms' charges, and gives any maximum of the density on a bond between two like atoms of a non-metal or metalloid to those atoms.", "Electrons between the atoms, as in an electride, count as an atom's unless the density has a maximum there.", "The values leave out spin–orbit coupling."], "caution": "Some of these results are doubtful; see the notes after them.", "structure": {"cell": {"a": 3.297, "c": 11.667}, "sites": [["Zr", "4e", 0, 0, 0.3402], ["Au", "2a", 0, 0, 0]], "relaxed_in": "r²SCAN", "starting_structure": "a measured one from the Crystallography Open Database"}, "values": {"mean_charges_e": {"Zr": null, "Au": -1.54}, "mean_basin_volumes_Å3": {"Zr": 17.9, "Au": 25.8}, "electrons_outside_the_atoms_per_formula_unit": null}, "ground_state": {"method": "r²SCAN", "program": "our DFT code", "energy_above_hull_meV_per_atom": 0, "magnetic_order": "none"}, "notes_on_the_results": {"notes": ["The density has maxima away from the nuclei, whose 0.34 electrons per formula unit belong to no atom.", "Some are so faint that a small change of the density could remove them. Zr has +0.94 e with them and about +0.77 without, so its charge is not settled.", "The basins leave out 3% of the cell, where the density is under 0.001 electrons per bohr³ or belongs to no atom.", "The remaining notes are on the crystal's structure and ground state.", "Learned potentials relaxed some other structures of this formula and put them higher, and DFT didn't calculate them, so one may still be lower."]}, "run_times": {"this_property": ["Our DFT code, r²SCAN single point with Bader charges (3 atoms, 3,200 k-points): 27 s on 4 vCPUs (Intel Xeon)."]}}